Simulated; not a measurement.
{"formula": "La8PtGa2", "space_group": "C2/m", "property": "plasma frequency and Fermi velocity", "method": {"name": "r²SCAN", "program": "The DFT code and BoltzTraP2 26.3.1", "known_error": "In our tests on 28 metals, its plasma frequencies missed the measured ones by 13% in the median and were mostly too high, most of all in the magnets Fe and FeSn, at 1.7 and 2.6 times the measured."}, "notes": ["BoltzTraP2 interpolated the bands from 1332 irreducible k-points. The sums over the Fermi surface are at 300 K, without spin–orbit coupling. The plasma frequency is Drude's, unscreened. All electrons are taken to have one mean free path λ, which isn't calculated. Correlations that make electrons heavier are left out."], "structure": {"cell": {"a": 19.579, "b": 5.152, "c": 6.92, "beta": 104.46}, "sites": [["La", "4i", 0.0911, 0, 0.4486], ["La", "4i", 0.1575, 0, 0.9701], ["La", "4i", 0.287, 0, 0.7035], ["La", "4i", 0.4796, 0, 0.209], ["Pt", "2a", 0, 0, 0], ["Ga", "4i", 0.3185, 0, 0.2717]], "relaxed_in": "r²SCAN", "starting_structure": "a calculated one from the Alexandria database"}, "values": {"plasma_frequency_eV": 2.12, "rms_fermi_velocity_1e5_m_per_s": 2.63, "resistivity_times_mean_free_path_1e-16_ohm_m2": 30.7, "lowest_plasma_frequency_eV": 1.74, "highest_plasma_frequency_eV": 2.31, "resistivity_times_mean_free_path_along_best_axis_1e-16_ohm_m2": 26.2, "resistivity_times_mean_free_path_along_worst_axis_1e-16_ohm_m2": 43.4}, "ground_state": {"method": "r²SCAN", "program": "dft", "energy_above_hull_meV_per_atom": 39, "magnetic_order": "none"}, "notes_on_the_results": {"notes": ["The plasma frequency is 2.31 eV at 12° from c, 2.26 along b and 1.74 at 12° from the normal to the bc plane, with a root mean square of 2.12. On their own k-mesh, these sums have 0.76 states per eV and atom at the Fermi level.", "The resistivity times λ is 26.2 × 10⁻¹⁶ Ω m² at 12° from c, 27.3 along b and 43.4 at 12° from the normal to the bc plane, with a harmonic mean of 30.7."]}, "run_times": {"this_property": ["r²SCAN single point with band energies, 7 runs (11 atoms, 144 k-points): from 17 s (bands at 69 k-points) to 76 s (bands at 1,332 k-points) on 16 vCPUs (AMD EPYC), summing to 4.9 min.", "BoltzTraP2, band interpolation and Boltzmann transport, 4 runs (11 atoms, 9 bands): from 2 s (69 irreducible k-points) to 7 s (1,332 irreducible k-points) on 4 vCPUs (AMD EPYC), summing to 14 s.", "Together these used 79 vCPU-minutes."]}}